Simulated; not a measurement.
{"series": "ZrO2 with 2n Y on cation sites and n anion vacancies, in a cell of 32 formula units, as a (111) film at 0% strain", "what_changes": "the number n", "about": "These values are gathered from the members' own records, and the series may have further members that aren't given here. A pair of members is compared in the methods that have both. The methods disagree on it if two put it in opposite orders, each by more than any stated margin, and it's otherwise too close to tell if one is within that margin. Signs are counted likewise. A percentage is null where the mean size is within the margin. Agreement between methods doesn't show that they're right.", "quantities": [{"quantity": "the monoclinic (P2₁/c) phase's energy over that of the polar phase in the film's named orientation, in meV per formula unit", "methods_and_checks": ["DFT, from structures that the learned potential PET-MAD proposed. Each semilocal functional has its own relaxations, and any other method is a single point on those of r²SCAN+rVV10. A film is a bulk cell, strained from its own composition's stress-free polar phase. This phase takes its lowest orientation on that plane in r²SCAN+rVV10, while the polar one that it's set against isn't turned. The other methods mostly keep that orientation, which needn't be their lowest. The nearest checks against measurements follow, for r²SCAN+rVV10. The tetragonal phase's energy over the monoclinic's at 0 K, against the heats of that change in hot HfO2 and ZrO2: 28% too high on 2 values (mark 30%); the change is 98% off. This missed our marks. Whether the dopants with which one lab found a high remanent polarisation (Y, La, Sr, Ba, Nd, Sm and Er) favour polar over monoclinic HfO2, at 6.25%, more than those with a low one (Al, Ga, In, Mg, Co and Ni): 42 of 42 pairs go the right way. This met our marks. The order within either group wasn't tested. Which way HfO2's phases move with more Y, Sr, Ba, Mg or Ce, against experiment: 5 of 6 go the right way. This met our marks. The wrong one is Mg's."], "members": [{"member": "n = 0 (Zr32O64)", "note": "Its own record lists a doubt. The cell that is listed as the monoclinic phase is strongly distorted, and lies 37% of the way to the tetragonal phase.", "r²SCAN": 27.6, "PBEsol": 36.7, "LDA": 58.0, "HSE06": 16.1}, {"member": "n = 1 (Zr30Y2O63)", "r²SCAN+rVV10": 69.7, "r²SCAN": 69.5, "PBEsol": 62.8, "LDA": 68.6, "HSE06": 73.8}, {"member": "n = 2 (Zr28Y4O62)", "note": "Its own record lists a doubt. Of two searches for the stress-free polar phase, before any neutral vacancy was added, the less distorted cell was kept, which lay 15% of the way to another phase or variant. The other, at 28%, was 20 meV per formula unit lower in r²SCAN+rVV10. The cell that is listed as the monoclinic phase is strongly distorted, and lies 28% of the way to the polar phase.", "r²SCAN": 57.7, "PBEsol": 54.1, "LDA": 58.8, "HSE06": 59.9}]}, {"quantity": "the tetragonal (P4₂/nmc) phase's energy over that of the polar phase in the film's named orientation, in meV per formula unit", "methods_and_checks": ["DFT, from structures that the learned potential PET-MAD proposed. Each semilocal functional has its own relaxations, and any other method is a single point on those of r²SCAN+rVV10. A film is a bulk cell, strained from its own composition's stress-free polar phase. This phase takes its lowest orientation on that plane in r²SCAN+rVV10, while the polar one that it's set against isn't turned. The other methods mostly keep that orientation, which needn't be their lowest. The nearest checks against measurements follow, for r²SCAN+rVV10. The tetragonal phase's energy over the monoclinic's at 0 K, against the heats of that change in hot HfO2 and ZrO2: 28% too high on 2 values (mark 30%); the change is 98% off. This missed our marks. Whether the dopants with which one lab found a high remanent polarisation (Y, La, Sr, Ba, Nd, Sm and Er) favour polar over monoclinic HfO2, at 6.25%, more than those with a low one (Al, Ga, In, Mg, Co and Ni): 42 of 42 pairs go the right way. This met our marks. The order within either group wasn't tested. Which way HfO2's phases move with more Y, Sr, Ba, Mg or Ce, against experiment: 5 of 6 go the right way. This met our marks. The wrong one is Mg's."], "members": [{"member": "n = 0 (Zr32O64)", "r²SCAN+rVV10": 27.8, "r²SCAN": 31.0, "PBEsol": 27.1, "LDA": 12.6, "HSE06": 32.5}, {"member": "n = 1 (Zr30Y2O63)", "r²SCAN+rVV10": -0.5, "r²SCAN": 5.5, "PBEsol": 0.0, "LDA": -18.5, "HSE06": 6.5}, {"member": "n = 2 (Zr28Y4O62)", "note": "Its own record lists a doubt. Of two searches for the stress-free polar phase, before any neutral vacancy was added, the less distorted cell was kept, which lay 15% of the way to another phase or variant. The other, at 28%, was 20 meV per formula unit lower in r²SCAN+rVV10.", "r²SCAN": -38.5, "PBEsol": -43.3, "LDA": -64.2, "HSE06": -37.4}]}, {"quantity": "the best-oriented polar phase's energy over that of the polar phase in the film's named orientation, in meV per formula unit", "methods_and_checks": ["DFT, from structures that the learned potential PET-MAD proposed. Each semilocal functional has its own relaxations, and any other method is a single point on those of r²SCAN+rVV10. A film is a bulk cell, strained from its own composition's stress-free polar phase. This phase takes its lowest orientation on that plane in r²SCAN+rVV10, while the polar one that it's set against isn't turned. The other methods mostly keep that orientation, which needn't be their lowest. The nearest checks against measurements follow, for r²SCAN+rVV10. The tetragonal phase's energy over the monoclinic's at 0 K, against the heats of that change in hot HfO2 and ZrO2: 28% too high on 2 values (mark 30%); the change is 98% off. This missed our marks. Whether the dopants with which one lab found a high remanent polarisation (Y, La, Sr, Ba, Nd, Sm and Er) favour polar over monoclinic HfO2, at 6.25%, more than those with a low one (Al, Ga, In, Mg, Co and Ni): 42 of 42 pairs go the right way. This met our marks. The order within either group wasn't tested. Which way HfO2's phases move with more Y, Sr, Ba, Mg or Ce, against experiment: 5 of 6 go the right way. This met our marks. The wrong one is Mg's."], "members": [{"member": "n = 0 (Zr32O64)", "r²SCAN+rVV10": 0.0, "r²SCAN": 0.0, "PBEsol": 0.0, "LDA": 0.0, "HSE06": 0.0}, {"member": "n = 1 (Zr30Y2O63)", "r²SCAN+rVV10": 0.0, "r²SCAN": 0.0, "PBEsol": 0.0, "LDA": 0.0, "HSE06": 0.0}, {"member": "n = 2 (Zr28Y4O62)", "note": "Its own record lists a doubt. Of two searches for the stress-free polar phase, before any neutral vacancy was added, the less distorted cell was kept, which lay 15% of the way to another phase or variant. The other, at 28%, was 20 meV per formula unit lower in r²SCAN+rVV10.", "r²SCAN+rVV10": 0.0, "r²SCAN": 0.0, "PBEsol": 0.0, "LDA": 0.0, "HSE06": 0.0}], "agreement": {"margin": 2.0, "all methods": {"on_each_member's_sign": {"agree": 0, "disagree": 0, "too_close_to_tell": 3}, "on_each_pair's_order": {"agree": 0, "disagree": 0, "too_close_to_tell": 3}}, "r²SCAN against r²SCAN+rVV10": {"on_each_member's_sign": {"agree": 0, "disagree": 0, "too_close_to_tell": 3}, "on_each_pair's_order": {"agree": 0, "disagree": 0, "too_close_to_tell": 3}, "mean_difference": 0.0, "mean_absolute_difference_as_percent_of_the_mean_size": null, "mean_absolute_difference_in_changes_between_members_as_percent_of_their_mean_size": null}, "PBEsol against r²SCAN+rVV10": {"on_each_member's_sign": {"agree": 0, "disagree": 0, "too_close_to_tell": 3}, "on_each_pair's_order": {"agree": 0, "disagree": 0, "too_close_to_tell": 3}, "mean_difference": 0.0, "mean_absolute_difference_as_percent_of_the_mean_size": null, "mean_absolute_difference_in_changes_between_members_as_percent_of_their_mean_size": null}, "LDA against r²SCAN+rVV10": {"on_each_member's_sign": {"agree": 0, "disagree": 0, "too_close_to_tell": 3}, "on_each_pair's_order": {"agree": 0, "disagree": 0, "too_close_to_tell": 3}, "mean_difference": 0.0, "mean_absolute_difference_as_percent_of_the_mean_size": null, "mean_absolute_difference_in_changes_between_members_as_percent_of_their_mean_size": null}, "HSE06 against r²SCAN+rVV10": {"on_each_member's_sign": {"agree": 0, "disagree": 0, "too_close_to_tell": 3}, "on_each_pair's_order": {"agree": 0, "disagree": 0, "too_close_to_tell": 3}, "mean_difference": 0.0, "mean_absolute_difference_as_percent_of_the_mean_size": null, "mean_absolute_difference_in_changes_between_members_as_percent_of_their_mean_size": null}}}, {"quantity": "the polar phase's gap, in eV", "methods_and_checks": ["DFT, from structures that the learned potential PET-MAD proposed. Each semilocal functional has its own relaxations, and any other method is a single point on those of r²SCAN+rVV10. A film is a bulk cell, strained from its own composition's stress-free polar phase. The gap counts a defect's level. The nearest checks against measurements follow. The HSE06 gap, against a film of Hf0.5Zr0.5O2: 6% too high on 1 value (mark 10%). This met our marks."], "members": [{"member": "n = 0 (Zr32O64)", "r²SCAN+rVV10": 4.4, "r²SCAN": 4.4, "PBEsol": 3.87, "LDA": 3.9, "HSE06": 5.52}, {"member": "n = 1 (Zr30Y2O63)", "r²SCAN+rVV10": 3.73, "r²SCAN": 3.8, "PBEsol": 3.34, "LDA": 3.32, "HSE06": 4.84}, {"member": "n = 2 (Zr28Y4O62)", "note": "Its own record lists a doubt. Of two searches for the stress-free polar phase, before any neutral vacancy was added, the less distorted cell was kept, which lay 15% of the way to another phase or variant. The other, at 28%, was 20 meV per formula unit lower in r²SCAN+rVV10.", "r²SCAN+rVV10": 3.87, "r²SCAN": 3.93, "PBEsol": 3.45, "LDA": 3.45, "HSE06": 4.96}], "agreement": {"margin": 0.03, "all methods": {"on_each_member's_sign": {"agree": 3, "disagree": 0}, "on_each_pair's_order": {"agree": 3, "disagree": 0}}, "r²SCAN against r²SCAN+rVV10": {"on_each_member's_sign": {"agree": 3, "disagree": 0}, "on_each_pair's_order": {"agree": 3, "disagree": 0}, "mean_difference": 0.0433, "mean_absolute_difference_as_percent_of_the_mean_size": 1.1, "mean_absolute_difference_in_changes_between_members_as_percent_of_their_mean_size": 10.4}, "PBEsol against r²SCAN+rVV10": {"on_each_member's_sign": {"agree": 3, "disagree": 0}, "on_each_pair's_order": {"agree": 3, "disagree": 0}, "mean_difference": -0.447, "mean_absolute_difference_as_percent_of_the_mean_size": 11.2, "mean_absolute_difference_in_changes_between_members_as_percent_of_their_mean_size": 20.9}, "LDA against r²SCAN+rVV10": {"on_each_member's_sign": {"agree": 3, "disagree": 0}, "on_each_pair's_order": {"agree": 3, "disagree": 0}, "mean_difference": -0.443, "mean_absolute_difference_as_percent_of_the_mean_size": 11.1, "mean_absolute_difference_in_changes_between_members_as_percent_of_their_mean_size": 13.4}, "HSE06 against r²SCAN+rVV10": {"on_each_member's_sign": {"agree": 3, "disagree": 0}, "on_each_pair's_order": {"agree": 3, "disagree": 0}, "mean_difference": 1.11, "mean_absolute_difference_as_percent_of_the_mean_size": 27.7, "mean_absolute_difference_in_changes_between_members_as_percent_of_their_mean_size": 4.5}}}, {"quantity": "the barrier to uniform reversal by the tetragonal structure, in meV per formula unit", "methods_and_checks": ["DFT, from structures that the learned potential PET-MAD proposed. Each semilocal functional has its own relaxations, and any other method is a single point on those of r²SCAN+rVV10. A film is a bulk cell, strained from its own composition's stress-free polar phase. A barrier is its top over the starting state, so it leaves out the larger climb from any lower structure on the way. Barriers have no measured values. The nearest checks against measurements follow, for r²SCAN+rVV10. The steepest slope of a uniform reversal's energy against its polarisation, on the route where it's least, against the coercive fields along c of (111) HfO2 films with Ce, Y or Zr: 7.7 times as large on 5 values (mark 50%). This missed our marks. Films switch by nuclei and moving walls."], "members": [{"member": "n = 0 (Zr32O64)", "r²SCAN+rVV10": 42.7, "r²SCAN": 41.2, "PBEsol": 42.0, "LDA": 39.8, "HSE06": 41.2}, {"member": "n = 1 (Zr30Y2O63)", "r²SCAN+rVV10": 32.2, "r²SCAN": 31.9, "PBEsol": 31.7, "LDA": 28.1, "HSE06": 31.6}, {"member": "n = 2 (Zr28Y4O62)", "note": "No value, as the reversed state relaxed to a structure nearer to the tetragonal phase."}], "agreement": {"margin": 2.0, "all methods": {"on_each_member's_sign": {"agree": 2, "disagree": 0}, "on_each_pair's_order": {"agree": 1, "disagree": 0}}, "r²SCAN against r²SCAN+rVV10": {"on_each_member's_sign": {"agree": 2, "disagree": 0}, "on_each_pair's_order": {"agree": 1, "disagree": 0}, "mean_difference": -0.9, "mean_absolute_difference_as_percent_of_the_mean_size": 2.4, "mean_absolute_difference_in_changes_between_members_as_percent_of_their_mean_size": 11.4}, "PBEsol against r²SCAN+rVV10": {"on_each_member's_sign": {"agree": 2, "disagree": 0}, "on_each_pair's_order": {"agree": 1, "disagree": 0}, "mean_difference": -0.6, "mean_absolute_difference_as_percent_of_the_mean_size": 1.6, "mean_absolute_difference_in_changes_between_members_as_percent_of_their_mean_size": 1.9}, "LDA against r²SCAN+rVV10": {"on_each_member's_sign": {"agree": 2, "disagree": 0}, "on_each_pair's_order": {"agree": 1, "disagree": 0}, "mean_difference": -3.5, "mean_absolute_difference_as_percent_of_the_mean_size": 9.3, "mean_absolute_difference_in_changes_between_members_as_percent_of_their_mean_size": 11.4}, "HSE06 against r²SCAN+rVV10": {"on_each_member's_sign": {"agree": 2, "disagree": 0}, "on_each_pair's_order": {"agree": 1, "disagree": 0}, "mean_difference": -1.05, "mean_absolute_difference_as_percent_of_the_mean_size": 2.8, "mean_absolute_difference_in_changes_between_members_as_percent_of_their_mean_size": 8.6}}}, {"quantity": "the barrier to uniform reversal across the cation planes, in meV per formula unit", "methods_and_checks": ["DFT, from structures that the learned potential PET-MAD proposed. Each semilocal functional has its own relaxations, and any other method is a single point on those of r²SCAN+rVV10. A film is a bulk cell, strained from its own composition's stress-free polar phase. A barrier is its top over the starting state, so it leaves out the larger climb from any lower structure on the way. Barriers have no measured values. The nearest checks against measurements follow, for r²SCAN+rVV10. The steepest slope of a uniform reversal's energy against its polarisation, on the route where it's least, against the coercive fields along c of (111) HfO2 films with Ce, Y or Zr: 7.7 times as large on 5 values (mark 50%). This missed our marks. Films switch by nuclei and moving walls."], "members": [{"member": "n = 0 (Zr32O64)", "r²SCAN+rVV10": 133.0, "r²SCAN": 145.4, "PBEsol": 138.3, "LDA": 137.2, "HSE06": 166.5}, {"member": "n = 1 (Zr30Y2O63)", "r²SCAN+rVV10": 134.8, "r²SCAN": 145.5, "PBEsol": 137.4, "LDA": 137.3, "HSE06": 164.9}, {"member": "n = 2 (Zr28Y4O62)", "note": "No value, as the reversed state relaxed to a structure nearer to the tetragonal phase."}], "agreement": {"margin": 2.0, "all methods": {"on_each_member's_sign": {"agree": 2, "disagree": 0}, "on_each_pair's_order": {"agree": 0, "disagree": 0, "too_close_to_tell": 1}}, "r²SCAN against r²SCAN+rVV10": {"on_each_member's_sign": {"agree": 2, "disagree": 0}, "on_each_pair's_order": {"agree": 0, "disagree": 0, "too_close_to_tell": 1}, "mean_difference": 11.5, "mean_absolute_difference_as_percent_of_the_mean_size": 8.6, "mean_absolute_difference_in_changes_between_members_as_percent_of_their_mean_size": null}, "PBEsol against r²SCAN+rVV10": {"on_each_member's_sign": {"agree": 2, "disagree": 0}, "on_each_pair's_order": {"agree": 0, "disagree": 0, "too_close_to_tell": 1}, "mean_difference": 3.95, "mean_absolute_difference_as_percent_of_the_mean_size": 2.9, "mean_absolute_difference_in_changes_between_members_as_percent_of_their_mean_size": null}, "LDA against r²SCAN+rVV10": {"on_each_member's_sign": {"agree": 2, "disagree": 0}, "on_each_pair's_order": {"agree": 0, "disagree": 0, "too_close_to_tell": 1}, "mean_difference": 3.35, "mean_absolute_difference_as_percent_of_the_mean_size": 2.5, "mean_absolute_difference_in_changes_between_members_as_percent_of_their_mean_size": null}, "HSE06 against r²SCAN+rVV10": {"on_each_member's_sign": {"agree": 2, "disagree": 0}, "on_each_pair's_order": {"agree": 0, "disagree": 0, "too_close_to_tell": 1}, "mean_difference": 31.8, "mean_absolute_difference_as_percent_of_the_mean_size": 23.7, "mean_absolute_difference_in_changes_between_members_as_percent_of_their_mean_size": null}}}, {"quantity": "the barrier on the lowest free path found, in meV per formula unit", "methods_and_checks": ["DFT, from structures that the learned potential PET-MAD proposed. Each semilocal functional has its own relaxations, and any other method is a single point on those of r²SCAN+rVV10. A film is a bulk cell, strained from its own composition's stress-free polar phase. A barrier is its top over the starting state, so it leaves out the larger climb from any lower structure on the way. On a free path the rows of atoms needn't reverse in step, so its barrier depends on the cell's size. The main method is r²SCAN+rVV10. The other methods have only the saddle that is highest in the main one. Barriers have no measured values. The nearest checks against measurements follow, for r²SCAN+rVV10. The steepest slope of a uniform reversal's energy against its polarisation, on the route where it's least, against the coercive fields along c of (111) HfO2 films with Ce, Y or Zr: 7.7 times as large on 5 values (mark 50%). This missed our marks. Films switch by nuclei and moving walls."], "members": [{"member": "n = 0 (Zr32O64)", "r²SCAN+rVV10": 42.4, "r²SCAN": 41.0, "PBEsol": 41.7, "LDA": 39.4, "HSE06": 40.9}, {"member": "n = 1 (Zr30Y2O63)", "r²SCAN+rVV10": 28.6, "r²SCAN": 28.6, "PBEsol": 27.9, "LDA": 24.1, "HSE06": 28.1}, {"member": "n = 2 (Zr28Y4O62)", "note": "No value, for a reason that its own record gives."}], "agreement": {"margin": 2.0, "all methods": {"on_each_member's_sign": {"agree": 2, "disagree": 0}, "on_each_pair's_order": {"agree": 1, "disagree": 0}}, "r²SCAN against r²SCAN+rVV10": {"on_each_member's_sign": {"agree": 2, "disagree": 0}, "on_each_pair's_order": {"agree": 1, "disagree": 0}, "mean_difference": -0.7, "mean_absolute_difference_as_percent_of_the_mean_size": 2.0, "mean_absolute_difference_in_changes_between_members_as_percent_of_their_mean_size": 10.1}, "PBEsol against r²SCAN+rVV10": {"on_each_member's_sign": {"agree": 2, "disagree": 0}, "on_each_pair's_order": {"agree": 1, "disagree": 0}, "mean_difference": -0.7, "mean_absolute_difference_as_percent_of_the_mean_size": 2.0, "mean_absolute_difference_in_changes_between_members_as_percent_of_their_mean_size": 0.0}, "LDA against r²SCAN+rVV10": {"on_each_member's_sign": {"agree": 2, "disagree": 0}, "on_each_pair's_order": {"agree": 1, "disagree": 0}, "mean_difference": -3.75, "mean_absolute_difference_as_percent_of_the_mean_size": 10.6, "mean_absolute_difference_in_changes_between_members_as_percent_of_their_mean_size": 10.9}, "HSE06 against r²SCAN+rVV10": {"on_each_member's_sign": {"agree": 2, "disagree": 0}, "on_each_pair's_order": {"agree": 1, "disagree": 0}, "mean_difference": -1.0, "mean_absolute_difference_as_percent_of_the_mean_size": 2.8, "mean_absolute_difference_in_changes_between_members_as_percent_of_their_mean_size": 7.2}}}, {"quantity": "the polarisation that reverses by the tetragonal structure, in μC/cm²", "methods_and_checks": ["DFT, from structures that the learned potential PET-MAD proposed. Each semilocal functional has its own relaxations, and any other method is a single point on those of r²SCAN+rVV10. A film is a bulk cell, strained from its own composition's stress-free polar phase. The nearest checks against measurements follow, for r²SCAN+rVV10. The polarisation by the tetragonal route, against spontaneous ones inferred from Y-doped HfO2 films: 12% off on 3 values (mark 20%). This met our marks. That polarisation, against √3 times the remanent one of (111) HfO2 films with Ce, Y or Zr: 2.1 times as large on 5 values (mark 20%); the changes are 46% off; 2 of 2 go the right way. This missed our marks. A remanent value counts only the part of a film that is polar and switches."], "members": [{"member": "n = 0 (Zr32O64)", "r²SCAN+rVV10": 53.7, "r²SCAN": 51.7, "PBEsol": 54.5, "LDA": 56.4}, {"member": "n = 1 (Zr30Y2O63)", "r²SCAN+rVV10": 48.0, "r²SCAN": 46.2, "PBEsol": 48.8, "LDA": 50.3}, {"member": "n = 2 (Zr28Y4O62)", "note": "No value, as the reversed state relaxed to a structure nearer to the tetragonal phase."}], "agreement": {"margin": 0.3, "all methods": {"on_each_member's_sign": {"agree": 2, "disagree": 0}, "on_each_pair's_order": {"agree": 1, "disagree": 0}}, "r²SCAN against r²SCAN+rVV10": {"on_each_member's_sign": {"agree": 2, "disagree": 0}, "on_each_pair's_order": {"agree": 1, "disagree": 0}, "mean_difference": -1.9, "mean_absolute_difference_as_percent_of_the_mean_size": 3.7, "mean_absolute_difference_in_changes_between_members_as_percent_of_their_mean_size": 3.5}, "PBEsol against r²SCAN+rVV10": {"on_each_member's_sign": {"agree": 2, "disagree": 0}, "on_each_pair's_order": {"agree": 1, "disagree": 0}, "mean_difference": 0.8, "mean_absolute_difference_as_percent_of_the_mean_size": 1.6, "mean_absolute_difference_in_changes_between_members_as_percent_of_their_mean_size": 0.0}, "LDA against r²SCAN+rVV10": {"on_each_member's_sign": {"agree": 2, "disagree": 0}, "on_each_pair's_order": {"agree": 1, "disagree": 0}, "mean_difference": 2.5, "mean_absolute_difference_as_percent_of_the_mean_size": 4.9, "mean_absolute_difference_in_changes_between_members_as_percent_of_their_mean_size": 7.0}}}, {"quantity": "the polarisation that reverses across the cation planes, in μC/cm²", "methods_and_checks": ["DFT, from structures that the learned potential PET-MAD proposed. Each semilocal functional has its own relaxations, and any other method is a single point on those of r²SCAN+rVV10. A film is a bulk cell, strained from its own composition's stress-free polar phase. The nearest checks against measurements follow, for r²SCAN+rVV10. The polarisation by the tetragonal route, against spontaneous ones inferred from Y-doped HfO2 films: 12% off on 3 values (mark 20%). This met our marks. That polarisation, against √3 times the remanent one of (111) HfO2 films with Ce, Y or Zr: 2.1 times as large on 5 values (mark 20%); the changes are 46% off; 2 of 2 go the right way. This missed our marks. A remanent value counts only the part of a film that is polar and switches."], "members": [{"member": "n = 0 (Zr32O64)", "r²SCAN+rVV10": 66.4, "r²SCAN": 67.8, "PBEsol": 66.2, "LDA": 66.1}, {"member": "n = 1 (Zr30Y2O63)", "r²SCAN+rVV10": 66.6, "r²SCAN": 67.8, "PBEsol": 66.4, "LDA": 66.8}, {"member": "n = 2 (Zr28Y4O62)", "note": "No value, as the reversed state relaxed to a structure nearer to the tetragonal phase."}], "agreement": {"margin": 0.3, "all methods": {"on_each_member's_sign": {"agree": 2, "disagree": 0}, "on_each_pair's_order": {"agree": 0, "disagree": 0, "too_close_to_tell": 1}}, "r²SCAN against r²SCAN+rVV10": {"on_each_member's_sign": {"agree": 2, "disagree": 0}, "on_each_pair's_order": {"agree": 0, "disagree": 0, "too_close_to_tell": 1}, "mean_difference": 1.3, "mean_absolute_difference_as_percent_of_the_mean_size": 2.0, "mean_absolute_difference_in_changes_between_members_as_percent_of_their_mean_size": null}, "PBEsol against r²SCAN+rVV10": {"on_each_member's_sign": {"agree": 2, "disagree": 0}, "on_each_pair's_order": {"agree": 0, "disagree": 0, "too_close_to_tell": 1}, "mean_difference": -0.2, "mean_absolute_difference_as_percent_of_the_mean_size": 0.3, "mean_absolute_difference_in_changes_between_members_as_percent_of_their_mean_size": null}, "LDA against r²SCAN+rVV10": {"on_each_member's_sign": {"agree": 2, "disagree": 0}, "on_each_pair's_order": {"agree": 0, "disagree": 0, "too_close_to_tell": 1}, "mean_difference": -0.05, "mean_absolute_difference_as_percent_of_the_mean_size": 0.4, "mean_absolute_difference_in_changes_between_members_as_percent_of_their_mean_size": null}}}]}